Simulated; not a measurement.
{"formula": "La3Cu9Zn2", "space_group": "Immm", "property": "orbital make-up of the electronic states", "method": {"name": "r²SCAN, with Löwdin's projections of the states", "program": "our DFT code", "known_error": "In our tests on 61 crystals, our DFT code and VASP agreed within 0.05 eV on a centre and 1 point on a share nine times in ten, but another choice of orbitals often changes a share by 10 to 60% of itself, and typically moves a centre by 0.1 eV, or by 0.3 for an early metal's d and 0.7 for a metal's p."}, "notes": ["Our DFT code projects the states on free atoms' orbitals, made orthogonal by Löwdin's method, and our own script averages over energy, so counts and shares are approximate.", "A shell's centre is the mean energy of the middle 80% of its filled states, over all its element's atoms, and its marks are the means around their 10% and 90% points. Its count includes its share of the bonds, so a formally empty shell has one too.", "In our tests against measurement (in arXiv:1505.05245 and arXiv:2007.11150), r²SCAN put the d states of Zn and Cd 1.6 to 3.2 eV too high.", "Energies are from the Fermi level, and states are counted down to −12 eV, or −17 for La 5d and Zn 3d. A shell may have gaps between its marks, so its centre is a mean and needn't be a level. Weight in a distant band can pull a mark far out, and the centre too.", "Densities of states are of both spins, and are converged to about 5%, except beside narrow peaks and in dips. Those at the Fermi level are averaged over about 0.1 eV, so beside a steep edge they take in its tail.", "The d shell of La is wide enough to take in part of the neighbours' states, so its weight in the filled states and at the Fermi level can be too high.", "The f shell of La is empty in the free atom, so its count is mixed in from other states, and its weight in the filled states and at the Fermi level depends much on the projection."], "caution": "Some of these results are doubtful; see the notes after them.", "values": {"filled_shells": {"La 5d": {"electrons_per_atom": 2.7, "centre_eV": -2.51, "lower_mark_eV": -5.3, "upper_mark_eV": -0.3}, "La 4f": {"electrons_per_atom": 0.2, "centre_eV": -1.97, "lower_mark_eV": -4.0, "upper_mark_eV": -0.2}, "Cu 3d": {"electrons_per_atom": 9.7, "centre_eV": -3.12, "lower_mark_eV": -4.0, "upper_mark_eV": -2.2}, "Zn 3d": {"electrons_per_atom": 10.0, "centre_eV": -7.5, "lower_mark_eV": -7.6, "upper_mark_eV": -7.3}}, "states_at_the_fermi_level_per_eV_per_atom": 0.45, "mean_states_per_eV_per_atom_in_ranges_from_the_fermi_level": {"−1.5 to 0 eV": 0.42, "−0.3 to 0 eV": 0.49, "0 to 0.3 eV": 0.52, "0 to 1.5 eV": 0.56}, "shares_at_the_fermi_level_percent": {"La 5d": 41, "Cu 3d": 10, "La 4f": 5, "the rest": 44}, "states_at_the_fermi_level_per_eV_per_atom_of_its_element": {"La 5d": 0.86, "La 4f": 0.11, "Cu 3d": 0.071, "Zn 3d": 0.008}}, "structure": {"cell": {"a": 4.264, "b": 8.856, "c": 12.755}, "sites": [["La", "2a", 0, 0, 0], ["La", "4i", 0, 0, 0.2979], ["Cu", "2d", 0.5, 0, 0.5], ["Cu", "8l", 0, 0.2841, 0.1204], ["Cu", "8l", 0, 0.3506, 0.3308], ["Zn", "4h", 0, 0.2012, 0.5]], "relaxed_in": "r²SCAN", "starting_structure": "a calculated one from the Alexandria database"}, "ground_state": {"method": "r²SCAN", "program": "our DFT code", "energy_above_hull_meV_per_atom": 33, "magnetic_order": "none"}, "notes_on_the_results": {"notes": ["Within 1.5 eV of the Fermi level the density of states, per eV and atom and averaged over about 0.1 eV, is highest (0.74) at +1.35 eV. Within 1.5 eV of the Fermi level it is lowest (0.36) at −0.65 eV.", "The rest of the states lies in shells that aren't named, such as most elements' outer s, or in no orbital, as between the atoms. At the Fermi level it is so large that the named shells are a poor description. Most metals' empty p shells aren't projected on, so their neighbours' counts and shares take in part of that weight."]}, "run_times": {"this_property": ["Our DFT code, r²SCAN single point with density of states (14 atoms, 9×9×9 k-mesh, 17×17×17 k-mesh for the density of states): 1.9 min on 16 vCPUs (AMD EPYC)."]}}